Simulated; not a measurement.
{"formula": "GaAlSb2", "space_group": "R3m", "property": "point defect", "of": {"defect": "Al on Ga's site"}, "method": {"name": "r²SCAN+rVV10 supercell at one k-point, searched from several starting structures in PBEsol, corrected for its size, and set against HSE06's band edges", "program": "VASP 6.6.1, with our DFT code for the band edges and the permittivity, and pydefect 0.10.1 for the correction", "known_error": "This sort of defect wasn't checked systematically, but donors' levels deeper than 0.1 eV were 0.4 eV from measured ones on average, and anion vacancies' 0.6 eV; formation energies were 0.5 eV off for Schottky and Frenkel pairs, nearly all in halides, and a like calculation of neutral oxygen vacancies was 0.8 eV off."}, "notes": ["Charges from +2 to −2 were calculated, in a supercell of 48 atoms whose images lie 11.5 Å apart. There, at one mean-value k-point, away from Γ, VASP relaxed 13 defect structures with PBEsol, and then, with r²SCAN+rVV10, the best at each charge that the defect held. A relaxation stops, often at its first step in the second functional, once it is predicted to gain under 4 meV more in the first or 8 meV in the second, and that gain is counted. One that runs out of steps may have up to 50 meV left. The size correction (after Kumagai and Oba) uses a static permittivity of 13.6 to 13.8 by axis.", "An electron that might trap itself beside it wasn't sought. Only the nearest neighbours are listed, so longer bonds may be left out.", "The remaining notes are on the crystal's structure and ground state.", "Without spin–orbit coupling, a narrow gap in r²SCAN+rVV10 of a compound of Sb, Te, Hg or Tl can be too wide as well as too narrow.", "With spin–orbit coupling a gap in r²SCAN+rVV10 is usually too narrow, so it needn't be nearer the real one than the gap without."], "structure": {"cell": {"a": 4.338, "c": 21.234}, "sites": [["Ga", "3a", 0, 0, 0], ["Al", "3a", 0, 0, 0.4997], ["Sb", "3a", 0, 0, 0.1246], ["Sb", "3a", 0, 0, 0.6253]], "relaxed_in": "r²SCAN+rVV10", "starting_structure": "a calculated one from the Materials Project"}, "values": {"host_band_gap_eV": 1.05, "stable_charges": [0], "transition_levels": [], "formation_energy_with_fermi_level_at_valence_band_top_eV": {"0": 0.03}, "formation_energy_with_fermi_level_in_mid_gap_eV": 0.03, "growth_for_these_energies": {"favours_the_defect": "most", "chemical_potentials_from_elements_at_0_K_eV": {"Al": -0.47, "Ga": -0.41}, "in_equilibrium_with": ["solid AlSb from the Materials Project"]}}, "ground_state": {"method": "r²SCAN+rVV10", "program": "our DFT code", "energy_above_hull_meV_per_atom": 3, "magnetic_order": "none"}, "notes_on_the_results": {"notes": ["Aligned by the mean electrostatic potential, HSE06's valence-band top lies 0.17 eV below r²SCAN+rVV10's, and its conduction-band bottom 0.19 eV above r²SCAN+rVV10's, whose gap is 0.68 eV with the supercell's settings. These values leave out spin–orbit coupling, which narrows the ground state's gap by 0.21 eV. Unless it is said below, a deep level stays put while those edges move, so its depth changes by that edge's shift.", "The defect is neutral at every Fermi level, with no level in the gap.", "At a charge of 0, it has 4 Sb at 2.66 Å, where Ga had 4 Sb at 2.65 Å.", "These energies put the crystal 3 meV per atom above its competing phases of other formulas, which is within the functional's error, so it is taken as level with them, which narrows the chemical potentials' range or fixes them."]}, "run_times": {"this_property": ["Our DFT code, r²SCAN single point, 2 runs (4 atoms): 5 s (108 k-points) and 8 s (392 k-points) on 4 vCPUs (AMD EPYC).", "Our DFT code, r²SCAN single point with band energies, 4 runs (4 atoms, 196 k-points): from 6 s (bands at 4 k-points) to 12 s (bands at 98 k-points) on 4 vCPUs, summing to 32 s.", "Our DFT code, HSE06 single point with band energies (4 atoms, 108 k-points, bands at 1 k-point): 20 s on 16 vCPUs (AMD EPYC).", "Our DFT code, r²SCAN DFPT Γ-point phonons, permittivity and Born charges with their ground state (4 atoms, 392 k-points, further k-points of its own for the field's response): 2.6 min on 4 vCPUs (Intel Xeon 6975P-C).", "pydefect, finite-size charge corrections, 12 runs: 2 s each on 4 vCPUs (Intel Xeon), summing to 24 s.", "Its runs, timed or not, include those on the perfect crystal, and any on an element, but not those behind its hull of competing phases."]}}